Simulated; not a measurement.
{"formula": "Ba2InMoO6", "space_group": "I4/mmm", "property": "refractive index and optical absorption", "method": {"name": "r²SCAN+U by independent particles, moved to HSE06's gap, without excitons, local fields, phonons or spin–orbit coupling", "program": "dft", "known_error": "We have no test on magnets, and in our tests on 54 other crystals with direct gaps over 1.2 eV, it missed the refractive index measured below the gap by 3% on average."}, "notes": ["Those differ slightly, which adds to the error of any difference between the runs, and can by itself fail a check.", "In a magnet one shift for all transitions is crude, and those within an ion's own shell, which colour many such crystals, are missing.", "Spin–orbit coupling, which is left out, may change the gap and this spectrum.", "The onsets share the error of HSE06's gap. In our one test on a magnet of a 4d or 5d metal HSE06's gap was about 2 eV wider than the measured one, and in 44 magnetic insulators of 3d metals it missed by 0.7 eV on average.", "The remaining notes are on the crystal's structure and ground state.", "The gap in r²SCAN+U may be too narrow, but a U on Mo or W can also open a gap in a crystal that is really a metal.", "r²SCAN+U can choose the wrong magnetic order, or give one to a crystal that really has none.", "A U can give moments to a compound with one d electron that really has none, as it does the metal SrVO₃, and VO₂, whose ions really pair."], "caution": "Some of these results are doubtful; see the notes after them.", "structure": {"cell": {"a": 5.887, "c": 8.165}, "sites": [["Ba", "4d", 0, 0.5, 0.25], ["In", "2a", 0, 0, 0], ["Mo", "2b", 0, 0, 0.5], ["O", "4e", 0, 0, 0.2667], ["O", "8h", 0.2579, 0.2579, 0]], "relaxed_in": "r²SCAN+U (U = 2.7 eV on Mo)", "starting_structure": "a calculated one from the Alexandria database"}, "values": {"refractive_index_at_long_wavelengths": 2.19, "electronic_permittivity": 4.78, "refractive_index_at_589_nm": 2.25, "refractive_index_at_589_nm_by_polarisation": {"across c": 2.22, "along c": 2.31}, "birefringence_at_long_wavelengths": 0.078, "birefringence_at_589_nm": 0.113, "abbe_number": null, "onset_of_direct_absorption_at_1_per_μm_eV": 3.28, "onset_above_band_gap_eV": 1.63, "onset_of_direct_absorption_at_10_per_μm_eV": 3.35, "direct_absorption_at_589_nm_per_μm": 0.42, "efficiency_of_an_ideal_solar_cell_0.5_μm_thick_by_direct_absorption_percent": 3.3}, "ground_state": {"method": "r²SCAN+U", "program": "dft", "energy_above_hull_meV_per_atom": 0, "magnetic_order": "antiferromagnetic"}, "notes_on_the_results": {"notes": ["Every transition is moved up by 0.50 eV, which makes the least direct gap 1.67 eV, as in HSE06. The band gap in HSE06 is 1.65 eV, and without phonons nothing is absorbed between the two.", "The transition across r²SCAN+U's least direct gap is forbidden or nearly so: its Kane energy 2|p|²/m is under 0.01 eV. The first transition at that point whose mean Kane energy is 1 eV or more lies 2.73 eV higher.", "Direct absorption that is under 1 per μm, but can still matter in a thick piece, begins at the least direct gap of 1.67 eV.", "Some polarisation reaches 1 per μm at 2.03 eV, but from 2.09 to 3.27 eV none does, and only at 3.73 eV do they all. By axis, it is first reached at 3.28 eV across c and 3.58 eV along c. In between, the strongest absorption falls back to 0.02 per μm, at 3.14 eV.", "Up to 9 eV, the mean ε₂, smoothed, has peaks of 0.73 at 3.4 eV, 3.7 at 4.5 eV, 4.4 at 5.0 eV and 4.2 at 6.3 eV.", "Light of 589 nm lies above the direct gap, so the index there is the real part of a complex one, which we haven't tested and which can change fast with the wavelength. The mean index rises by 0.0587 from 656 to 486 nm, for an Abbe number of 21.3, which doesn't count, since the crystal absorbs at or near those wavelengths.", "Sunlight (AM1.5G) offers 24.1 mA/cm² above the band gap of 1.65 eV, of which a film 500 nm thick on a mirror, with no reflection at its front, absorbs 2.8. With only the radiative loss of a perfect absorber with that gap, a film's efficiency would be 3.3%.", "The order of its spins splits polarisations that the given structure makes alike, so the spread of the onsets is unsure, and the birefringence may owe something to that order.", "A weaker band lies below the main absorption, and the onset at 1 per μm may be either's.", "HSE06 can hold up moments and open a false gap in a compound of a 4d or 5d metal that is really a metal, as many ruthenates and molybdates are."]}, "run_times": {"this_property": ["HSE06 single point (20 atoms, 32 k-points, spin-polarised): 31 s on 16 vCPUs (AMD EPYC).", "PBEsol+U single point, 2 runs (20 atoms, 8 k-points, spin-polarised): 10 to 11 s each on 4 vCPUs (AMD EPYC).", "PBEsol+U search for the lowest filling of the orbitals (20 atoms, 8 k-points, spin-polarised, light settings): 39 s on 4 vCPUs (AMD EPYC).", "HSE06 single point (20 atoms, 32 k-points, spin-polarised): 1.8 min on 16 vCPUs (AMD EPYC).", "r²SCAN+U single point with independent-particle optics, 2 runs (20 atoms, 192 k-points, spin-polarised): 40 s (1 k-point for the optics, 56 empty bands) and 16 min (91 empty bands) on 16 vCPUs (AMD EPYC).", "Together these used 5.1 vCPU-hours."]}}